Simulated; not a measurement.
{"formula": "Ac4SiS3", "space_group": "I4/mmm", "property": "relaxed structure and formation energy", "method": {"name": "r²SCAN+rVV10", "program": "dft", "known_error": "On compounds with a large volume per atom in our tests, it missed measured formation enthalpies by 0.06 eV per atom and volumes by 1.7% on average."}, "notes": ["A learned potential took the relaxation's first steps, and DFT finished it. No distortion of lower symmetry was looked for, except any that an order of spins or orbitals brings, so the crystal may be unstable against one.", "The values with spin–orbit coupling rest on a further run, with no atom moved. All the others leave it out.", "The hull is built from a list of measured and predicted phases of these elements, in the same method. Most of those were relaxed by a learned potential and then loosely by DFT, which in a few left the potential's cell as it was.", "The states at the Fermi level are averaged over about 0.1 eV.", "A label such as Ac1 counts that element's sites, in the structure's order.", "The formation energy is relative to fcc Ac, diamond Si and orthorhombic S₈.", "Our list of phases has no other structure of this formula, so none was compared.", "Actinium has no stable isotope, so this crystal is radioactive."], "values": {"formation_energy_eV_per_atom": -1.983, "energy_above_hull_meV_per_atom": 0, "cohesive_energy_eV_per_atom": 5.66, "band_gap_eV": 0.0, "states_at_fermi_level_per_eV_per_atom": 0.37, "unenhanced_sommerfeld_coefficient_mJ_per_K2_per_mol_of_atoms": 0.86, "density_g_per_cm3": 7.21, "volume_Å3_per_atom": 29.74, "magnetic_order": "none", "formation_energy_with_spin_orbit_eV_per_atom": -1.975, "band_gap_with_spin_orbit_eV": 0.0, "states_at_fermi_level_with_spin_orbit_per_eV_per_atom": 0.37, "dimensions_of_bonding": 3, "is_polar": false, "nearest_neighbours_Å": {"Ac–Si": 3.09, "Ac–S": 3.1}, "neighbours": {"Ac1": "2 Si at 3.10 Å and 4 S at 3.10 Å", "Ac2": "1 Si at 3.09 Å and 5 S (4 at 3.10 and 1 at 3.11 Å)", "Si": "6 Ac (2 at 3.09 and 4 at 3.10 Å) [octahedron]", "S1": "6 Ac (4 at 3.10 and 2 at 3.11 Å)", "S2": "6 Ac at 3.10 Å"}, "lowest_mixture_of_other_formulas": [{"formula": "Ac5SiS4", "space_group": "I4/m", "share_of_atoms": 0.625, "formation_energy_eV_per_atom": -2.054, "structure_is_from": "Alexandria"}, {"formula": "Ac3SiS2", "space_group": "Immm", "share_of_atoms": 0.375, "formation_energy_eV_per_atom": -1.848, "structure_is_by_analogy": true}], "energy_above_that_mixture_meV_per_atom": -6}, "structure": {"cell": {"a": 6.191, "c": 12.416}, "sites": [["Ac", "4c", 0, 0.5, 0], ["Ac", "4e", 0, 0, 0.2493], ["Si", "2a", 0, 0, 0], ["S", "2b", 0, 0, 0.5], ["S", "4d", 0, 0.5, 0.25]], "relaxed_in": "r²SCAN+rVV10", "before_relaxation": {"source": "a guess, made by putting other elements into another crystal's structure, and relaxing or resizing it with learned potentials", "space_group": "I4/mmm", "cell": {"a": 6.214, "c": 12.454}, "sites": [["Ac", "4c", 0, 0.5, 0], ["Ac", "4e", 0, 0, 0.2479], ["Si", "2a", 0, 0, 0], ["S", "2b", 0, 0, 0.5], ["S", "4d", 0, 0.5, 0.25]]}}, "notes_on_the_results": {"notes": ["Through its 4 S, Ac1 shares edges with 4 Ac, and corners with 12 Ac (Ac–S–Ac 90 to 180°). Through its 5 S, Ac2 shares edges with 8 Ac, and corners with 9 Ac (Ac–S–Ac 90 to 180°). That count leaves out Si.", "The relaxed crystal is itself among the listed phases, one built by analogy with a form of Y₄SiS₃.", "No lower state came from starting with parallel spins."]}, "run_times": {"relaxation_and_ground_state": ["The learned potential PET-MAD, first guess at the structure, which DFT may not use (8 atoms): 12 s on 4 vCPUs (Intel Xeon).", "r²SCAN+rVV10 single point, 5 runs (8 atoms): from 18 s (147 k-points, light settings) to 68 s (36 k-points, spin-polarised) on 4 vCPUs (Intel Xeon), summing to 3.8 min.", "r²SCAN+rVV10 relaxation (8 atoms, 144 k-points, 5 steps): 43 s on 16 vCPUs (Intel Xeon).", "r²SCAN+rVV10 single point with band energies (8 atoms, 200 k-points, bands at 99 k-points): 20 s on 16 vCPUs (Intel Xeon).", "r²SCAN+rVV10 single point with density of states (8 atoms, 75 k-points, 600-point k-mesh for the density of states): 40 s on 4 vCPUs (Intel Xeon).", "r²SCAN+rVV10+SOC single point with density of states (8 atoms, 75 k-points, 600-point k-mesh for the density of states): 37 s on 16 vCPUs (AMD EPYC).", "Together these used 45 vCPU-minutes."]}}